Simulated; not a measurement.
{"formula": "InW3O9", "space_group": "P6mm", "property": "electron–phonon coupling and superconductivity", "method": {"name": "An attempt at harmonic phonons and their coupling to the electrons by linear response in PBEsol, with spin–orbit coupling", "program": "dft", "known_error": "In our tests on 11 heavy superconductors it gave 0.4 to 3.4 times the measured transition temperatures, and typically 0.8 times."}, "notes": ["The second relaxation has no spin–orbit coupling.", "It's in PBEsol since we don't run r²SCAN's linear response with spin–orbit coupling."], "structure": {"cell": {"a": 7.408, "c": 3.8}, "sites": [["In", "1a", 0, 0, 0], ["W", "3c", 0.5, 0, 0.2295], ["O", "3c", 0.5, 0, 0.7259], ["O", "6e", 0.2109, 0.7891, 0.2239]], "relaxed_in": "r²SCAN", "starting_structure": "a guess, made by putting other elements into another crystal's structure, and relaxing or resizing it with learned potentials"}, "values": {"electron_phonon_coupling_lambda": null, "superconducting_temperature_K": null}, "ground_state": {"method": "r²SCAN", "program": "dft", "energy_above_hull_meV_per_atom": 11, "magnetic_order": "none"}, "notes_on_the_results": {"notes": ["No value is given. In PBEsol it has an imaginary harmonic phonon, of 5.1i meV at q = (0, 0, 0.33) in the reciprocal axes of the cell that is given. The crystal may distort, or be held by its atoms' own motion, or the functional may be wrong. Over the two modes of that frequency, In has 73% of the atoms' mean square displacement and O 26%. That displacement is 98% in the plane of a and b. Of the mean square motion between In and its nearest neighbours (O), 59% is along the bonds and the rest across them. For the linear response, the crystal was first relaxed again in PBEsol, where its volume is 0.2% larger and its atoms move by up to 0.30 Å.", "The remaining notes are on the crystal's structure and ground state.", "The ground state's Fermi level lies about 1.1 eV above a gap of about 0.9 eV, with 1 electron between them for every 13 atoms."]}, "run_times": {"this_property": ["PBEsol single point (13 atoms, 54 k-points): 6 s on 4 vCPUs (AMD EPYC).", "PBEsol relaxation (13 atoms, 250 k-points, 6 steps): 19 s on 4 vCPUs (AMD EPYC).", "PBEsol relaxation (13 atoms, 637 k-points, 3 steps): 9 s on 16 vCPUs (AMD EPYC).", "PBEsol+SOC DFPT electron–phonon coupling with its ground state, Boltzmann resistivity and Eliashberg equations, stopped early after an imaginary phonon (13 atoms, 324 k-points, 12-point q-mesh): 18 min on 60 vCPUs (Intel Xeon).", "Together these used 18 vCPU-hours."]}}